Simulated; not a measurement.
{"material": "amorphous Si₇₄C₂₆ at 2.487 g/cm³", "nominal_atomic_percent": {"C": 26.0, "Si": 74.0}, "how_its_cells_were_made": "Learned potentials (NEPs) cooled 6 melts of about 100 atoms (starting temperature 2900 to 3600 K) at 7.8 to 100 K/ps, at the stated density. Of several coolings of each, the amorphous one of lowest energy was annealed by the learned potential PET-MAD. The amorphous ones were 5 from the NEP fitted to PBEsol. VASP, in r²SCAN+rVV10 without spin, then relaxed each glass's atoms at 0 K. Springs hindered gas molecules from forming while it was hot. The density is an input. So fast a quench leaves far more dangling bonds than a real film has, and the composition may really crystallise or unmix.", "remarks": ["Some of these results are doubtful; see the notes after them."], "cells": 5, "density": {"method": "It's an input.", "g_per_cm3": 2.49}, "pressure": {"method": "The static pressure at that density, in r²SCAN+rVV10 by our DFT code.", "known_error": "It was within 1.5 GPa of VASP's in 19 films. It depends on the quench, and isn't a prediction of a deposited film's stress.", "gpa": -3.7}, "thermal_conductivity": {"method": "Calculated by the harmonic theory of Allen and Feldman, in r²SCAN+rVV10 without spin, by our plane-wave PAW DFT code. That relaxed each cell's atoms again at its volume, to 0.003 eV/Å, and found its force constants by perturbation theory, at 500 eV and the k-point (¼, ¼, ¼). They were interpolated to 4×4×4 wavevectors. The long-ranged forces of the Born charges are left out in every cell, where the filled and empty levels at that k-point, which may be a defect's, lie within 0.5 eV, and the levels there are smeared by 0.05 eV. A mode's diffusivity sums its couplings to the others by the heat flux, and we gave that sum's delta function a Gaussian's standard deviation of 1.3 meV, which is four spacings of the lower half of the modes. The modes have Bose–Einstein statistics, and the structure is frozen at every temperature. Anharmonicity, the long free paths of sound waves, any electrons' heat and a film's interfaces are left out.", "known_error": "It failed its check, and can read far too low. For 17 films of silicon nitride, silicon and carbon at room temperature, it gave a median 0.7 of the measured value, and 0.4 to 1.0 for eight in ten. It told them apart no better than one constant does. Hydrogenated silicon came out at a third of the measured value, and a bulk diamond-like carbon at under a tenth. Three carbon films read 0.8 to 1.5 at room temperature, and 0.4 to 0.9 at 100 K.", "numerical_tests": "In tests on ten networks' cells, more k-points moved the value at 300 K by 1% or less, and the Born charges' forces by up to 3%. Twice the atoms raised silicon's by 11%. VASP's force constants, with our own sum, agreed within about 1% in one cell.", "cautions": ["Some of these results are doubtful; see the notes after them."], "at_300_k_w_per_m_k": 0.806, "its_standard_error_over_the_cells": 0.009, "by_cell_at_300_k_w_per_m_k": {"1": 0.83, "2": 0.784, "3": 0.826, "4": 0.791, "5": 0.798}, "thermal_diffusivity_at_300_k_mm2_per_s": 0.438, "by_temperature_w_per_m_k": {"100 K": 0.408, "150 K": 0.584, "200 K": 0.694, "250 K": 0.762, "300 K": 0.806, "400 K": 0.855, "500 K": 0.881, "600 K": 0.896}, "notes_on_the_results": {"cautions": ["In every cell, halving or doubling the Gaussian changes the value at 100 K by 12 to 20%."]}}, "minimum_thermal_conductivity": {"method": "Cahill and Pohl's formula, for comparison, with the speeds of sound from Voigt's averages of VASP's r²SCAN+rVV10 elastic constants. For those a learned potential proposed how the ions follow a strain.", "known_error": "For 17 films, the value at 300 K was a median 0.75 of the measured one, and 0.55 to 1.5 for eight in ten. It told them apart no better than one constant does.", "longitudinal_and_transverse_speeds_km_per_s": [8.55, 5.14], "at_300_k_w_per_m_k": 1.3, "at_high_temperature_w_per_m_k": 1.7}, "thermodynamics": {"method": "Our harmonic sums over the same r²SCAN+rVV10 modes of our DFT code, at constant volume.", "known_error": "They weren't checked against measurements. They leave out anharmonicity, expansion, the glass transition and the configurational entropy.", "heat_capacity_j_per_g_k": {"100 K": 0.237, "150 K": 0.411, "200 K": 0.552, "250 K": 0.659, "300 K": 0.74, "400 K": 0.845, "500 K": 0.906, "600 K": 0.944}, "vibrational_entropy_at_300_k_j_per_k_and_mole_of_atoms": 15.5, "zero_point_energy_mev_per_atom": 78.4}, "vibrations": {"method": "Our sums over the same harmonic r²SCAN+rVV10 modes and Allen–Feldman diffusivities of our DFT code, with the cells pooled. A participation ratio is 1 where all atoms share a mode's energy equally.", "known_error": "They weren't checked against measurements. In four cells of various glasses, VASP's wavenumbers agreed within about 5 cm⁻¹ (root mean square). So small a cell describes the lowest band poorly, and overstates a localised mode's participation ratio.", "columns": ["per cent of the modes", "their mean diffusivity in mm²/s", "per cent of the conductivity at 300 K", "their mean participation ratio at Γ"], "by_wavenumber_per_cm": {"0 to 100": [2.0, 2.127, 13.7, 0.14], "100 to 200": [14.9, 0.66, 30.2, 0.38], "200 to 300": [17.1, 0.537, 26.3, 0.44], "300 to 400": [17.6, 0.42, 19.0, 0.43], "400 to 500": [17.6, 0.218, 8.6, 0.33], "500 to 600": [7.7, 0.078, 1.2, 0.17], "600 to 700": [8.3, 0.036, 0.5, 0.08], "700 to 800": [8.7, 0.04, 0.4, 0.09], "800 to 900": [5.1, 0.027, 0.1, 0.08], "900 to 1000": [1.0, 0.009, 0.0, 0.03], "1000 to 1100": [0.1, 0.0, 0.0, 0.01]}}, "notes_on_the_results": {"remarks": ["1 of the 6 melts ended with crystallites or stacked layers, and is left out."]}, "run_times": ["r²SCAN+rVV10 relaxation, perturbation theory and Allen–Feldman sums in our DFT code, 5 runs (100 atoms): 550 to 662 s each on 16 vCPUs (AMD EPYC)."]}